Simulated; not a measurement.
{"formula": "P3N3Cl3F3", "space_group": "Cmc2_1", "property": "Bader charges", "method": {"name": "r²SCAN+rVV10, with Bader's analysis of the density", "program": "our DFT code", "known_error": "In our tests on over 100 crystals, our DFT code's and VASP's mean charges of an element differed by 0.01 e in the median, and by about 0.3 e at most, in perchlorates, where our DFT code's match a calculation with all the electrons."}, "notes": ["A Bader charge is not an oxidation state: in a salt it's usually smaller, and in an alloy it also counts how the atoms share the space.", "Our own script averages the atoms' charges, and gives any maximum of the density on a bond between two like atoms of a non-metal or metalloid to those atoms.", "The remaining notes are on the crystal's structure and ground state.", "In a crystal of molecules, the gap in r²SCAN+rVV10 was typically 35 to 45% narrower than by G₀W₀ in our tests."], "values": {"mean_charges_e": {"P": 3.6, "N": -2.14, "Cl": -0.63, "F": -0.83}, "mean_basin_volumes_Å3": {"P": 3.8, "N": 19.6, "Cl": 31.8, "F": 16.2}}, "structure": {"cell": {"a": 12.408, "b": 9.254, "c": 7.467}, "sites": [["P", "4a", 0, 0.1639, 0], ["P", "8b", 0.1109, 0.3087, 0.2621], ["N", "4a", 0, 0.3639, 0.3408], ["N", "8b", 0.1089, 0.1999, 0.0991], ["Cl", "4a", 0, 0.2442, 0.7529], ["Cl", "8b", 0.2079, 0.4738, 0.2092], ["F", "4a", 0, 0.0005, 0.9563], ["F", "8b", 0.1742, 0.2357, 0.4153]], "relaxed_in": "r²SCAN+rVV10", "starting_structure": "a measured one from the Crystallography Open Database"}, "ground_state": {"method": "r²SCAN+rVV10", "program": "our DFT code", "energy_above_hull_meV_per_atom": 24, "magnetic_order": "none"}, "notes_on_the_results": {"notes": ["The remaining notes are on the crystal's structure and ground state.", "Its volume ends 9% smaller than in the measured structure from which it began. The calculation leaves out thermal and zero-point expansion."]}, "run_times": {"this_property": ["Our DFT code, r²SCAN+rVV10 single point with Bader charges (24 atoms, 105 k-points): 23 s on 16 vCPUs (AMD EPYC)."]}}